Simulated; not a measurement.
{"material": "amorphous Hf₈₉Zr₁₁ oxide", "nominal_atomic_percent": {"Hf": 29.67, "O": 66.67, "Zr": 3.67}, "how_its_cells_were_made": "The learned potential PET-MAD-S 1.6 cooled 6 melts of about 100 atoms (starting temperature 4200 to 4500 K) at 93 to 98 K/ps, with its pressure corrected to DFT's, to 45% of their starting temperature, and then to 300 K in a few ps. VASP, in r²SCAN+rVV10 without spin, then relaxed each glass's atoms and volume at 0 K. Springs kept the hot anions from pairing. So fast a quench leaves more disorder than a real glass has, and the composition may really crystallise or unmix.", "cell": "Number 4 of 6. One cell's values scatter about the glass's.", "atoms_in_the_cell": {"Hf": 30, "O": 68, "Zr": 4}, "structure": {"method": "A learned potential's quench, last relaxed in r²SCAN+rVV10 by our DFT code.", "cubic_cell_side_angstrom": 10.807, "positions_angstrom": {"Hf": [[7.07, 4.8, 8.43], [7.61, 7.77, 6.69], [3.99, 4.5, 10.58], [6.35, 2.19, 1.63], [3.99, 1.17, 3.77], [1.23, 2.83, 1.99], [3.9, 10.75, 9.16], [7.24, 10.75, 4.27], [4.62, 2.4, 7.44], [2.02, 3.09, 5.1], [1.6, 2.24, 8.85], [0.19, 0.41, 3.56], [2.23, 5.94, 2.64], [1.7, 10.72, 6.57], [10.07, 4.95, 4.7], [4.8, 9.96, 1.34], [5.37, 6.26, 2.71], [0.65, 4.98, 10.49], [8.57, 7.47, 9.59], [4.89, 5.59, 5.68], [8.99, 2.39, 9.97], [8.56, 4.9, 1.38], [1.39, 8.19, 8.73], [0.71, 8.13, 5.33], [8.64, 10.44, 1.28], [1.11, 10.79, 0.31], [2.02, 5.22, 7.37], [8.17, 7.25, 3.7], [4.92, 7.37, 8.63], [4.2, 8.75, 4.3]], "O": [[8.97, 0.48, 3.18], [8.59, 6.3, 7.91], [0.45, 1.54, 7.01], [10.77, 9.85, 1.87], [6.01, 7.24, 4.67], [1.48, 2.01, 0.07], [5.77, 0.89, 8.27], [9.76, 7.02, 5.2], [2.91, 2.88, 3.23], [0.41, 8.78, 10.42], [2.6, 9.08, 5.47], [8.12, 9.28, 10.48], [6.2, 6.33, 7.17], [4.05, 6.37, 10.04], [7.79, 3.45, 2.54], [9.03, 3.32, 5.34], [2.06, 0.94, 4.82], [2.15, 4.31, 1.0], [0.54, 4.38, 6.16], [3.95, 5.68, 1.59], [8.74, 0.86, 8.58], [3.49, 10.06, 3.02], [7.79, 1.1, 5.8], [1.57, 0.83, 2.16], [0.54, 9.19, 7.3], [0.8, 6.3, 8.96], [3.48, 0.48, 7.22], [8.27, 3.24, 8.05], [6.75, 6.72, 9.67], [5.09, 8.25, 2.35], [3.64, 1.98, 9.35], [1.07, 4.66, 3.6], [10.68, 3.32, 9.23], [7.23, 6.29, 2.05], [6.06, 3.88, 6.46], [7.96, 4.19, 10.36], [3.33, 8.74, 8.61], [8.58, 8.87, 8.03], [3.07, 4.78, 5.54], [6.14, 8.88, 7.63], [5.52, 4.64, 3.96], [8.78, 8.48, 2.23], [6.74, 10.5, 2.16], [4.62, 1.16, 1.74], [5.22, 4.06, 8.86], [3.09, 10.18, 0.23], [7.5, 1.3, 0.23], [5.47, 3.7, 0.86], [6.17, 1.81, 3.7], [10.29, 3.79, 1.04], [9.97, 0.85, 0.23], [1.64, 0.14, 9.0], [1.42, 6.97, 6.7], [7.97, 5.39, 4.63], [9.64, 6.38, 0.14], [2.58, 3.08, 7.23], [0.06, 10.03, 5.09], [4.17, 2.29, 5.44], [5.51, 9.85, 10.17], [5.32, 10.34, 4.78], [9.71, 6.02, 2.77], [3.79, 6.29, 7.36], [1.09, 7.61, 3.32], [7.91, 8.93, 4.96], [2.26, 4.32, 9.32], [0.2, 2.41, 3.8], [1.3, 6.56, 0.95], [3.66, 6.71, 4.0]], "Zr": [[7.08, 3.45, 4.65], [9.25, 1.95, 6.85], [7.17, 10.33, 8.86], [10.67, 7.81, 1.59]]}}, "density": {"method": "The volume that VASP's r²SCAN+rVV10 gave after the learned potential's quench.", "known_error": "It was 4% from the measured density (root mean square) in 45 oxide glasses and dense films.", "g_per_cm3": 8.96}, "thermal_conductivity": {"method": "Calculated by the harmonic theory of Allen and Feldman, in r²SCAN+rVV10 without spin, by our plane-wave PAW DFT code. That relaxed the cell's atoms again at its volume, to 0.003 eV/Å, and found its force constants by perturbation theory, at 500 eV and Γ. They were interpolated to 4×4×4 wavevectors, with the long-ranged forces of the Born charges. A mode's diffusivity sums its couplings to the others by the heat flux, and we gave that sum's delta function a Gaussian's standard deviation of 1.1 meV, which is four spacings of the lower half of the modes. The modes have Bose–Einstein statistics, and the structure is frozen at every temperature. Anharmonicity, the long free paths of sound waves, any electrons' heat and a film's interfaces are left out.", "known_error": "It usually reads low, and it failed its check on films. For about 55 bulk oxide glasses at room temperature, it gave a median 0.8 of the measured value, and 0.65 to 1.1 for eight in ten. About a quarter of those were measured as diffusivities, which we multiplied by our own heat capacities. For 19 oxide and nitride films the median was 0.8 too, but that range was 0.5 to 1.6, and it predicted the changes between one laboratory's films no better than assuming none. In–Zn and In–Ga–Zn oxides read 0.45 to 0.75, and no oxide of Hf or Zr could be checked. Other temperatures are nearly unchecked, and the cold values can be much lower still, as Si₃N₄'s was at 100 K.", "cautions": ["Some of these results are doubtful; see the notes after them."], "at_300_k_w_per_m_k": 0.855, "along_x_y_and_z_at_300_k_w_per_m_k": [0.809, 0.896, 0.859], "by_temperature_w_per_m_k": {"100 K": 0.413, "150 K": 0.574, "200 K": 0.698, "250 K": 0.789, "300 K": 0.855, "400 K": 0.937, "500 K": 0.982, "600 K": 1.01}, "notes_on_the_results": {"cautions": ["In this cell, some interpolated modes away from Γ are imaginary, and are left out."]}}, "dielectric_response": {"method": "Perturbation theory in r²SCAN+rVV10 by our DFT code, on a shifted 2×2×2 mesh, with the ions' part from the harmonic modes at Γ. One soft mode can dominate that part in a cell.", "known_error": "These weren't themselves checked against measurements. In 356 oxide cells both constants were a median 2% above those of a method in VASP, whose static constant erred by about 25% against measured oxides. That one was 1.6 to 1.8 times too high for five of nine films with much La or Zr, and only 0.4 to 0.6 of the four highest measured constants, those of Nb₂O₅, SrTa₂O₆, LaLuO₃ and a bismuth borate.", "electronic_dielectric_constant": 4.42, "static_dielectric_constant": 18.6, "mean_born_charges_e": {"Hf": 4.95, "O": -2.49, "Zr": 5.22}}, "run_times": ["r²SCAN+rVV10 relaxation, perturbation theory with a field and Allen–Feldman sums in our DFT code (102 atoms): 990 s on 16 vCPUs (AMD EPYC)."]}